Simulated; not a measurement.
{"material": "amorphous Nb₀.₆Zr₀.₄O₂.₃ on GaN", "family": "amorphous insulators on GaN and silicon carbide", "design": {"channel": "GaN", "host": "Nb", "guest": "Zr", "share": 0.4, "nitrogen": 0}, "what": "one cell of amorphous Nb₀.₆Zr₀.₄O₂.₃", "formula": "Nb18Zr12O69", "method": "Quenched from the melt with the learned potential PET-MAD, which also gave the vibrations, and relaxed with its cell in r²SCAN (our DFT code). The gap with vibrations is from one snapshot, so its difference from the gap at rest is noisy. A gap is at Γ. It passes over one filled level for every 20 anions, and up to as many empty ones that are spread over fewer than ten atoms. The number of empty levels that are passed over is 1 in r²SCAN, 1 in HSE06, and in dielectric-dependent PBE0 1 at rest and 0 in the snapshot. So those four gaps may not all end on the same level. With no empty level passed over in each, and the same filled ones, the gaps would be 3.50, 4.56, 5.31 and 5.23 eV. Our DFT code is version 0.2.0, and VASP is version 6.6.1, in our patched build r10. PET-MAD gives forces in two ways, as the gradient of its energy and by a quicker direct prediction, which needn't agree with it. This cell was quenched with the gradient, and the glasses in the method's own check against measurements with the direct forces. The optical permittivity is from r²SCAN in VASP.", "check_against_measurements": {"summary": "Barriers for holes were compared with 18 photoemission values from three groups, mostly of simple oxides on GaN. A change of insulator within one group's values was 0.63 eV off, against 1.03 eV for predicting no change, but among the metal oxides alone it was hardly better than predicting no change. Barriers for electrons failed the same check (1.6 eV off, no better than no change), and oxynitrides, the interface's own dipole and the other properties are unchecked.", "properties": {"barrier for holes": {"bar": "missed, with an error in a change of 0.63 eV, where 0.5 was allowed and predicting no change gives 1.03", "least_change_taken_as_resolved": "0.65 eV"}}, "failed": {"barrier for electrons": "an error in a change of 1.63 eV, against a bar of 0.50 and 1.60 for predicting no change"}}, "known_limit": "Against 12 measured cases on GaN and SiC, ten of this method's conduction edges were within about 0.8 eV, as often high as low. MgO's was about 3 eV too low, and that of an oxide of Al and Ti 1.5 eV too high. So a change in the barrier for electrons between insulators was no better than predicting none.", "caveats": ["By our own rule, a cell is partly crystallised if its cations' strongest Bragg peak is over half a perfect crystal's. Glassy ones have 0.15 to 0.4 of it, and some lie between.", "The hybrid's gaps of these glasses can miss those of real films by about 2 eV either way. Silica's is 9.9 eV against a measured 8.9 (Afanas'ev and Stesmans, 2000), and MgO's barriers on GaN are 2.3 eV for holes and 0.1 for electrons, against a measured 1.2 and 2.8 (Supardan and colleagues, 2019)."], "quench_ps": 14.1, "partly_crystallised": false, "density_g_cm3": 4.154, "optical_permittivity_zz": 4.033, "gap_ev": {"r2scan": 3.629, "hse06": 4.687, "dielectric_dependent_pbe0": 5.437, "dielectric_dependent_pbe0_with_vibrations": 5.226}, "cations": {"Nb": {"anions_around": 5.056, "median_bond_angstrom": 1.91}, "Zr": {"anions_around": 5.833, "median_bond_angstrom": 2.091}}, "largest_force_left_ev_angstrom": 0.046, "structure_from_learned_potential": {"lattice_angstrom": [[11.583, 0.0, 0.0], [0.0, 11.583, 0.0], [0.0, 0.0, 11.583]], "sites_fractional": [["O", 0.7962, 0.073, 0.375], ["Nb", 0.2117, 0.1388, 0.7435], ["Nb", 0.7896, 0.2183, 0.4461], ["Nb", 0.3773, 0.6462, 0.5129], ["O", 0.0638, 0.4733, 0.6561], ["O", 0.7396, 0.7091, 0.7703], ["O", 0.7717, 0.6386, 0.4908], ["Nb", 0.018, 0.2421, 0.9787], ["Nb", 0.906, 0.7152, 0.4811], ["O", 0.7438, 0.7217, 0.0212], ["O", 0.8071, 0.9499, 0.1708], ["O", 0.9073, 0.5389, 0.1515], ["Nb", 0.4445, 0.2572, 0.6928], ["Zr", 0.2228, 0.5014, 0.0259], ["O", 0.73, 0.1482, 0.9575], ["O", 0.1135, 0.2153, 0.6322], ["O", 0.0012, 0.6119, 0.4034], ["O", 0.4327, 0.8209, 0.1621], ["Zr", 0.1374, 0.9522, 0.358], ["O", 0.4921, 0.4081, 0.6996], ["Zr", 0.4735, 0.9042, 0.3324], ["Nb", 0.2667, 0.8146, 0.1562], ["O", 0.6648, 0.3135, 0.4612], ["O", 0.1534, 0.7661, 0.2651], ["O", 0.3291, 0.5645, 0.6609], ["O", 0.1338, 0.5242, 0.1896], ["O", 0.3731, 0.0903, 0.7264], ["O", 0.5798, 0.8458, 0.9512], ["O", 0.2923, 0.9383, 0.2758], ["Nb", 0.8267, 0.4082, 0.1975], ["O", 0.1485, 0.5994, 0.896], ["O", 0.7334, 0.9553, 0.7706], ["Zr", 0.7615, 0.908, 0.3408], ["O", 0.1549, 0.1452, 0.8866], ["O", 0.1087, 0.7841, 0.7928], ["O", 0.5537, 0.2139, 0.8151], ["O", 0.1061, 0.3711, 0.4212], ["Nb", 0.0481, 0.3433, 0.5641], ["O", 0.3459, 0.4544, 0.157], ["O", 0.8626, 0.9048, 0.938], ["O", 0.4396, 0.2214, 0.5377], ["O", 0.9875, 0.7793, 0.1021], ["Zr", 0.6594, 0.4921, 0.4581], ["O", 0.7112, 0.394, 0.8731], ["O", 0.2884, 0.5475, 0.4216], ["O", 0.0399, 0.9889, 0.2213], ["Nb", 0.7289, 0.5332, 0.7802], ["O", 0.2719, 0.6797, 0.0599], ["O", 0.7229, 0.479, 0.6356], ["Nb", 0.4184, 0.5384, 0.7936], ["O", 0.8559, 0.2899, 0.3174], ["O", 0.5255, 0.5887, 0.5169], ["Zr", 0.5882, 0.7514, 0.1002], ["O", 0.9303, 0.2368, 0.849], ["O", 0.6912, 0.3869, 0.1162], ["O", 0.3124, 0.2886, 0.3154], ["O", 0.9704, 0.718, 0.639], ["O", 0.404, 0.756, 0.3981], ["O", 0.815, 0.876, 0.5288], ["Nb", 0.9447, 0.9339, 0.101], ["O", 0.5749, 0.5755, 0.8279], ["O", 0.5386, 0.4446, 0.3105], ["O", 0.3236, 0.7799, 0.6091], ["O", 0.6286, 0.8292, 0.2523], ["O", 0.8902, 0.5496, 0.8248], ["Zr", 0.0349, 0.6064, 0.7654], ["Zr", 0.233, 0.4352, 0.3092], ["Zr", 0.0484, 0.89, 0.6589], ["O", 0.5111, 0.3015, 0.0501], ["O", 0.2931, 0.2885, 0.7387], ["Nb", 0.5125, 0.4373, 0.1577], ["O", 0.1927, 0.9881, 0.662], ["O", 0.9247, 0.3019, 0.0932], ["Nb", 0.3761, 0.9266, 0.651], ["O", 0.6156, 0.9259, 0.45], ["Nb", 0.2431, 0.775, 0.8953], ["O", 0.3723, 0.6842, 0.8568], ["Nb", 0.6322, 0.2715, 0.9435], ["O", 0.4777, 0.0736, 0.3044], ["O", 0.8879, 0.7836, 0.3241], ["Nb", 0.689, 0.9577, 0.6039], ["O", 0.3537, 0.4571, 0.914], ["O", 0.1299, 0.36, 0.9872], ["O", 0.8979, 0.2864, 0.5528], ["O", 0.5364, 0.912, 0.6645], ["O", 0.9579, 0.015, 0.7231], ["O", 0.3171, 0.89, 0.8194], ["Zr", 0.8578, 0.0637, 0.8549], ["O", 0.7161, 0.1099, 0.5863], ["O", 0.9733, 0.0755, 0.0018], ["O", 0.19, 0.0974, 0.417], ["Zr", 0.0088, 0.6569, 0.2297], ["Zr", 0.3585, 0.1471, 0.3991], ["Nb", 0.7257, 0.8144, 0.8897], ["O", 0.7602, 0.4939, 0.32], ["O", 0.5442, 0.585, 0.1043], ["O", 0.2087, 0.8871, 0.0246], ["O", 0.0522, 0.8684, 0.4867], ["O", 0.3826, 0.9796, 0.4972]]}, "structure_after_r2scan": {"lattice_angstrom": [[12.047, -0.027, -0.061], [-0.027, 11.485, -0.497], [-0.061, -0.497, 11.205]], "sites_fractional": [["O", 0.771, 0.063, 0.3626], ["Nb", 0.2179, 0.1468, 0.7536], ["Nb", 0.78, 0.2105, 0.4453], ["Nb", 0.3824, 0.6524, 0.5064], ["O", 0.0466, 0.4727, 0.6555], ["O", 0.7294, 0.7101, 0.7515], ["O", 0.7724, 0.6344, 0.485], ["Nb", 0.0364, 0.237, 0.9886], ["Nb", 0.897, 0.7199, 0.4808], ["O", 0.718, 0.7176, 0.0048], ["O", 0.8115, 0.9363, 0.1586], ["O", 0.911, 0.5307, 0.1543], ["Nb", 0.4442, 0.2629, 0.6977], ["Zr", 0.2216, 0.5035, 0.0222], ["O", 0.7296, 0.1395, 0.9381], ["O", 0.1141, 0.2248, 0.6579], ["O", 0.9987, 0.6185, 0.4012], ["O", 0.415, 0.8259, 0.156], ["Zr", 0.1244, 0.9588, 0.3709], ["O", 0.4839, 0.4181, 0.704], ["Zr", 0.4748, 0.9035, 0.3284], ["Nb", 0.2567, 0.8261, 0.1643], ["O", 0.6634, 0.3119, 0.4584], ["O", 0.1489, 0.7809, 0.2765], ["O", 0.3552, 0.6086, 0.689], ["O", 0.1323, 0.5247, 0.1922], ["O", 0.3749, 0.0939, 0.732], ["O", 0.5832, 0.8659, 0.9333], ["O", 0.2795, 0.9598, 0.2853], ["Nb", 0.8458, 0.3926, 0.2002], ["O", 0.168, 0.5991, 0.879], ["O", 0.7408, 0.9529, 0.7622], ["Zr", 0.7499, 0.8919, 0.3204], ["O", 0.1662, 0.1416, 0.9039], ["O", 0.1215, 0.7827, 0.7938], ["O", 0.559, 0.2242, 0.8069], ["O", 0.0946, 0.3598, 0.4227], ["Nb", 0.04, 0.3292, 0.5679], ["O", 0.3282, 0.449, 0.163], ["O", 0.8666, 0.8946, 0.9288], ["O", 0.4251, 0.2217, 0.5361], ["O", 0.9987, 0.7743, 0.0917], ["Zr", 0.6547, 0.492, 0.4532], ["O", 0.7211, 0.3948, 0.8608], ["O", 0.2868, 0.5362, 0.4357], ["O", 0.0315, 0.9925, 0.2321], ["Nb", 0.7348, 0.5403, 0.7846], ["O", 0.2524, 0.6802, 0.0738], ["O", 0.7223, 0.4819, 0.6325], ["Nb", 0.4345, 0.5541, 0.8135], ["O", 0.854, 0.2782, 0.3254], ["O", 0.5267, 0.5974, 0.5182], ["Zr", 0.5528, 0.7511, 0.0587], ["O", 0.9317, 0.2331, 0.8719], ["O", 0.749, 0.34, 0.0849], ["O", 0.2943, 0.2785, 0.3081], ["O", 0.9673, 0.7243, 0.6432], ["O", 0.4062, 0.744, 0.381], ["O", 0.8053, 0.8755, 0.516], ["Nb", 0.9485, 0.928, 0.0972], ["O", 0.5867, 0.5819, 0.8483], ["O", 0.5312, 0.4461, 0.31], ["O", 0.3122, 0.7903, 0.587], ["O", 0.6139, 0.833, 0.2191], ["O", 0.8886, 0.5722, 0.8317], ["Zr", 0.0319, 0.6162, 0.7693], ["Zr", 0.2148, 0.4264, 0.314], ["Zr", 0.0622, 0.8885, 0.6664], ["O", 0.535, 0.3184, 0.0509], ["O", 0.301, 0.2925, 0.7594], ["Nb", 0.4852, 0.4452, 0.1568], ["O", 0.2003, 0.992, 0.6672], ["O", 0.9814, 0.2953, 0.134], ["Nb", 0.382, 0.9326, 0.6483], ["O", 0.6121, 0.9104, 0.4398], ["Nb", 0.2569, 0.7709, 0.8956], ["O", 0.4057, 0.7007, 0.9207], ["Nb", 0.6537, 0.277, 0.9399], ["O", 0.4708, 0.0682, 0.298], ["O", 0.8798, 0.7731, 0.3139], ["Nb", 0.684, 0.9561, 0.6004], ["O", 0.3647, 0.4699, 0.9278], ["O", 0.1252, 0.3686, 0.9655], ["O", 0.8984, 0.2639, 0.5592], ["O", 0.5346, 0.9096, 0.6599], ["O", 0.9677, 0.0134, 0.7249], ["O", 0.3287, 0.8741, 0.8123], ["Zr", 0.8656, 0.0586, 0.8585], ["O", 0.707, 0.1084, 0.5869], ["O", 0.981, 0.066, 0.0046], ["O", 0.1834, 0.1057, 0.4424], ["Zr", 0.0102, 0.6569, 0.2262], ["Zr", 0.3435, 0.1397, 0.3895], ["Nb", 0.724, 0.8179, 0.8838], ["O", 0.7506, 0.4746, 0.3087], ["O", 0.5338, 0.5835, 0.107], ["O", 0.2121, 0.8885, 0.0206], ["O", 0.0394, 0.8718, 0.4901], ["O", 0.3884, 0.9822, 0.494]]}, "run_times": ["r²SCAN and HSE06 on the channel's crystal in our DFT code (4 atoms): 11 s on 16 vCPUs (Intel Xeon).", "melt and quench of the insulator on the channel with PET-MAD, 10 runs (276 atoms): 976 to 2,521 s each on 16 vCPUs (AMD EPYC, Intel Xeon).", "r²SCAN relaxation of the stack in our DFT code, 10 runs (366 atoms): 465 to 1,116 s each on 16 vCPUs (Intel Xeon).", "melt, quench and vibrations of the glass with PET-MAD, on its energy's gradient, 6 runs (99 atoms): 1,923 to 4,288 s each on 4 vCPUs (AMD EPYC, Intel Xeon).", "r²SCAN relaxation of the glass in our DFT code, 6 runs (99 atoms): 137 to 793 s each on 16 vCPUs (AMD EPYC).", "levels of the glass in our DFT code, once with HSE06 and twice with dielectric-dependent PBE0, 6 runs (99 atoms): 227 to 463 s each on 16 vCPUs (AMD EPYC)."]}